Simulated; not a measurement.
{"formula": "LaHfCo10", "space_group": "Pmmm", "property": "magnetocrystalline anisotropy and orbital moments", "method": {"name": "r²SCAN with spin–orbit coupling, in the projected form, by second variation, summed by tetrahedra, without the spins' canting", "program": "dft", "known_error": "On 20 ferromagnetic metals in our tests, given their measured structures and orders, it had the measured easy direction for 16 and the anisotropy constant within a factor of two for 10, but another order can reverse its sign. r²SCAN has no unique form for spins that can tilt. On 60 random magnets with small cells, in the DFT code but with smearing, older PAW data and coarser k-meshes, the spin–orbit part in its multicollinear form, which we trust less, differed from the projected form's by a median of 21%, and had the other sign for 6."}, "notes": ["The anisotropy field is 2K/M, the magnetic hardness is √(K/μ₀M²), and the bound on the energy product is for a coercivity as large as that field.", "With so heavy an element, second variation can be a third off a self-consistent result.", "The anisotropy is for 0 K, and includes the dipolar energy. We haven't tested the orbital moments against measurements.", "An element's sites are numbered as they come in the structure.", "The remaining notes are on the crystal's structure and ground state.", "r²SCAN puts the magnetic metals Cr, Fe and Co too low in energy beside many of their compounds, so one that has been made can seem unstable, most of all where that element is among its competing phases.", "r²SCAN can give a metal moments that are too large, or that the real one lacks, and can choose the wrong order."], "values": {"anisotropy_constant_MJ_per_m3": 1.82, "anisotropy_energy_meV_per_magnetic_atom": 0.19, "easy_axis": "a", "hard_axis": "c", "direction_is_clear_of_the_k_point_error": true, "anisotropy_field_T": 4.3, "magnetic_hardness_parameter": 1.43, "bound_on_the_energy_product_kJ_per_m3": 222, "spin_magnetisation_T": 1.06, "orbital_moments_μB": {"spins along a": {"La": -0.021, "Hf": -0.04, "Co1": 0.079, "Co2": 0.124, "Co3": 0.109, "Co4": 0.091, "Co5": 0.095}, "spins along b": {"La": -0.021, "Hf": -0.038, "Co1": 0.064, "Co2": 0.099, "Co3": 0.073, "Co4": 0.087, "Co5": 0.09}}}, "structure": {"cell": {"a": 3.958, "b": 4.847, "c": 8.582}, "sites": [["La", "1a", 0, 0, 0], ["Hf", "1g", 0, 0.5, 0.5], ["Co", "1d", 0.5, 0, 0.5], ["Co", "1f", 0.5, 0.5, 0], ["Co", "2q", 0, 0, 0.3502], ["Co", "2r", 0, 0.5, 0.1962], ["Co", "4v", 0.5, 0.2577, 0.2628]], "relaxed_in": "r²SCAN", "starting_structure": "a calculated one from the Alexandria database"}, "ground_state": {"method": "r²SCAN", "program": "dft", "energy_above_hull_meV_per_atom": 76, "magnetic_order": "ferromagnetic"}, "notes_on_the_results": {"notes": ["Spin–orbit coupling is added to the collinear state by second variation. In r²SCAN the spin moments within atomic spheres are La −0.26, Hf −0.33, Co1 1.80, Co2 1.76, Co3 1.74, Co4 1.65, Co5 1.83 μB. The magnetic atoms are taken to be those of Co1, Co2, Co3, Co4 and Co5.", "The easiest direction is a. Spins along b cost 0.187 meV per magnetic atom more, and along c, the hardest, 0.279. The barrier between the first two is K = 1.82 MJ/m³, to within about 0.18 from the k-points and how they are summed.", "In meV per magnetic atom, the energy along b less that along a is made of +0.212 from spin–orbit coupling in second variation with smearing, −0.038 from removing the smearing and +0.013 from the dipolar fields between the atoms (without a sample's shape). Half the change in each element's spin–orbit energy is La −0.001, Hf +0.009, Co +0.195. That splits what two elements cause together equally between them, and would add up to the first part if second order were exact.", "Orbital moments are means over a site's atoms, projected on orthogonalised (Löwdin) atomic orbitals, in second variation, and positive where parallel to the atom's spin.", "The dipolar part is summed over the spin density of the run without spin–orbit coupling. It leaves out each atom's field on itself, taking an atom to be all the points that lie nearest to it. With touching spheres as the atoms, it would be +0.014 meV per magnetic atom, in place of +0.013.", "In its projected form, r²SCAN sees the spin density only along the direction that is being tested, so a tilt of the spins away from that direction has no exchange field. Symmetry lets the spins cant when they lie along some of these directions. The projected form leaves out the energy of that canting, which can exceed the whole anisotropy, and reverse its sign.", "The finest k-mesh has 6,912 points. The directions' energies are summed on it by tetrahedra, which have no smearing but converge more slowly with the k-mesh. The density, the spin and orbital moments and the elements' shares have a Gaussian smearing of 0.1 eV. The PAW data and the cutoff, of 561 eV, are the defaults of the DFT code."]}, "run_times": {"this_property": ["r²SCAN single point (12 atoms, 256 k-points, spin-polarised): 74 s on 8 vCPUs (Intel Xeon).", "NumPy and SciPy, dipolar sum over the spin density: 8 s on 8 vCPUs (Intel Xeon).", "r²SCAN single point with force-theorem magnetic anisotropy, continued from the converged state, 2 runs (12 atoms, 256 k-points, spin-polarised): 5.7 min (2,048-point k-mesh for the non-self-consistent bands) and 15 min (6,912-point k-mesh for the non-self-consistent bands) on 8 vCPUs (Intel Xeon).", "Together these used 2.9 vCPU-hours."]}}